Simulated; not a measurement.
{"formula": "Hf2In", "space_group": "P6_3/mmc", "property": "relaxed structure and formation energy", "method": {"name": "r²SCAN", "program": "dft", "known_error": "On alloys and other crystals with few anions or none in our tests, it missed measured formation enthalpies by 0.05 eV per atom and volumes by 1.5% on average. Its competing phases and elements may have used any of our builds. Put on one zero, their energies agreed within 0.13 meV per atom in nine of ten, but about one magnetic run in fifty ended in another state."}, "notes": ["A learned potential took the relaxation's first steps, and DFT finished it. No distortion of lower symmetry was looked for, except any that an order of spins or orbitals brings, so the crystal may be unstable against one.", "The values with spin–orbit coupling rest on a further run, with no atom moved. All the others leave it out.", "The hull is built from a list of measured and predicted phases of these elements, in the same method. Most of those were relaxed by a learned potential and then loosely by DFT, which in a few left the potential's cell as it was.", "In our tests the cohesive energies of 22 transition metals missed by 0.4 eV per atom on average, and a compound carries its elements' errors in proportion.", "The states at the Fermi level are averaged over about 0.1 eV.", "A label such as Hf1 counts that element's sites, in the structure's order.", "The formation energy is relative to hcp Hf and tetragonal In."], "values": {"formation_energy_eV_per_atom": -0.175, "energy_above_hull_meV_per_atom": 45, "cohesive_energy_eV_per_atom": 5.22, "band_gap_eV": 0.0, "states_at_fermi_level_per_eV_per_atom": 1.02, "unenhanced_sommerfeld_coefficient_mJ_per_K2_per_mol_of_atoms": 2.4, "density_g_per_cm3": 12.11, "volume_Å3_per_atom": 21.56, "magnetic_order": "none", "formation_energy_with_spin_orbit_eV_per_atom": -0.176, "band_gap_with_spin_orbit_eV": 0.0, "states_at_fermi_level_with_spin_orbit_per_eV_per_atom": 1.03, "dimensions_of_bonding": 3, "is_polar": false, "nearest_neighbours_Å": {"Hf–In": 2.88, "Hf–Hf": 3.0}, "neighbours": {"Hf1": "8 Hf (2 at 3.00 and 6 at 3.25 Å) and 6 In at 3.25 Å", "Hf2": "5 In (3 at 2.88 and 2 at 3.00 Å) and 6 Hf at 3.25 Å", "In": "11 Hf (3 at 2.88, 2 at 3.00 and 6 at 3.25 Å)"}, "lowest_mixture_of_other_formulas": [{"formula": "Hf5In3", "space_group": "P4/mmm", "share_of_atoms": 0.667, "formation_energy_eV_per_atom": -0.231, "structure_is_from": "Alexandria"}, {"formula": "Hf3In", "space_group": "I4/mmm", "share_of_atoms": 0.333, "formation_energy_eV_per_atom": -0.185, "structure_is_by_analogy": true}], "energy_above_that_mixture_meV_per_atom": 41}, "structure": {"cell": {"a": 4.99, "c": 5.999}, "sites": [["Hf", "2a", 0, 0, 0], ["Hf", "2c", "1/3", "2/3", 0.25], ["In", "2d", "1/3", "2/3", 0.75]], "relaxed_in": "r²SCAN", "before_relaxation": {"source": "a guess, made by putting other elements into a known structure and scaling its cell", "space_group": "P6_3/mmc", "cell": {"a": 4.989, "c": 6.044}, "sites": [["Hf", "2a", 0, 0, 0], ["Hf", "2c", "1/3", "2/3", 0.25], ["In", "2d", "1/3", "2/3", 0.75]]}}, "notes_on_the_results": {"notes": ["The crystal lies 45 meV per atom above another structure of this formula, one built by analogy with a form of Hf₂Tl, in space group I4/mmm. That structure has a formation energy of −0.220 eV per atom and 22.0 Å³ per atom, and is listed with 3 atoms in its primitive cell. On its own mesh of k-points, that structure's gap is zero in r²SCAN.", "No lower state came from starting with parallel or opposed spins."]}, "run_times": {"relaxation_and_ground_state": ["The learned potential PET-MAD, first guess at the structure, which DFT may not use (6 atoms): 11 s on 4 vCPUs (Intel Xeon).", "r²SCAN single point, 17 runs: from 9 s (6 atoms, 294 k-points, light settings) to 40 s (12 atoms, 144 k-points, spin-polarised, light settings) on 4 vCPUs (Intel Xeon), summing to 5.7 min.", "r²SCAN relaxation (6 atoms, 448 k-points, 5 steps): 17 s on 4 vCPUs (Intel Xeon).", "r²SCAN single point with band energies (6 atoms, 448 k-points, bands at 150 k-points): 20 s on 4 vCPUs (Intel Xeon).", "r²SCAN single point with density of states (6 atoms, 180 k-points, 1,440-point k-mesh for the density of states): 17 s on 4 vCPUs (Intel Xeon).", "r²SCAN+SOC single point with density of states (6 atoms, 180 k-points, 1,440-point k-mesh for the density of states): 20 s on 16 vCPUs (Intel Xeon).", "Together these used 33 vCPU-minutes."]}}